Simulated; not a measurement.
{"formula": "LaYIr2Ga2", "space_group": "P-3m1", "property": "relaxed structure and formation energy", "method": {"name": "r²SCAN", "program": "dft", "known_error": "On alloys and other crystals with few anions or none in our tests, it missed measured formation enthalpies by 0.05 eV per atom and volumes by 1.5% on average. Its competing phases and elements may have used any of our builds. Put on one zero, their energies agreed within 0.13 meV per atom in nine of ten, but about one magnetic run in fifty ended in another state."}, "notes": ["A learned potential took the relaxation's first steps, and DFT finished it. No distortion of lower symmetry was looked for, except any that an order of spins or orbitals brings, so the crystal may be unstable against one.", "The values with spin–orbit coupling rest on a further run, with no atom moved. All the others leave it out.", "The hull is built from a list of measured and predicted phases of these elements, in the same method. Most of those were relaxed by a learned potential and then loosely by DFT, which in a few left the potential's cell as it was.", "In our tests the cohesive energies of 22 transition metals missed by 0.4 eV per atom on average, and a compound carries its elements' errors in proportion.", "The states at the Fermi level are averaged over about 0.1 eV.", "The formation energy is relative to double hcp La, hcp Y (ferromagnetic in r²SCAN, unlike the real metal; the moments lower that metal by about 40 meV per Y atom), fcc Ir and α-Ga.", "Our list of phases has no other structure of this formula, so none was compared."], "structure": {"cell": {"a": 4.345, "c": 7.684}, "sites": [["La", "1a", 0, 0, 0], ["Y", "1b", 0, 0, 0.5], ["Ir", "2d", "1/3", "2/3", 0.2714], ["Ga", "2d", "1/3", "2/3", 0.7247]], "relaxed_in": "r²SCAN", "before_relaxation": {"source": "a calculated one from the Alexandria database", "space_group": "P-3m1", "cell": {"a": 4.407, "c": 7.525}, "sites": [["La", "1a", 0, 0, 0], ["Y", "1b", 0, 0, 0.5], ["Ir", "2d", "1/3", "2/3", 0.2688], ["Ga", "2d", "1/3", "2/3", 0.7253]]}}, "values": {"formation_energy_eV_per_atom": -0.86, "energy_above_hull_meV_per_atom": 38, "cohesive_energy_eV_per_atom": 5.52, "band_gap_eV": 0.0, "states_at_fermi_level_per_eV_per_atom": 0.56, "unenhanced_sommerfeld_coefficient_mJ_per_K2_per_mol_of_atoms": 1.31, "density_g_per_cm3": 9.94, "volume_Å3_per_atom": 20.94, "magnetic_order": "none", "formation_energy_with_spin_orbit_eV_per_atom": -0.853, "band_gap_with_spin_orbit_eV": 0.0, "states_at_fermi_level_with_spin_orbit_per_eV_per_atom": 0.59, "dimensions_of_bonding": 3, "is_polar": false, "nearest_neighbours_Å": {"Ir–Ga": 2.51, "Y–Ga": 3.05, "La–Ir": 3.26}, "neighbours": {"La": "6 Ir at 3.26 Å, 6 Ga at 3.28 Å and 2 Y at 3.84 Å", "Y": "6 Ga at 3.05 Å, 6 Ir at 3.06 Å and 2 La at 3.84 Å", "Ir": "3 Ga at 2.51 Å, 3 Y at 3.06 Å and 3 La at 3.26 Å", "Ga": "3 Ir at 2.51 Å, 3 Y at 3.05 Å and 3 La at 3.28 Å"}, "lowest_mixture_of_other_formulas": [{"formula": "LaIrGa", "space_group": "Pnma", "share_of_atoms": 0.5, "formation_energy_eV_per_atom": -0.853, "structure_is_by_analogy": true}, {"formula": "YIrGa", "space_group": "Pnma", "share_of_atoms": 0.5, "formation_energy_eV_per_atom": -0.944, "structure_is_from": "the Materials Project"}], "energy_above_that_mixture_meV_per_atom": 38}, "notes_on_the_results": {"notes": ["No lower state came from starting with parallel or opposed spins."]}, "run_times": {"relaxation_and_ground_state": ["The learned potential PET-MAD, first guess at the structure, which DFT may not use (6 atoms): 9 s on 4 vCPUs (AMD EPYC).", "r²SCAN single point, 10 runs: from 7 s (6 atoms, 320 k-points, light settings) to 32 s (12 atoms, 192 k-points, spin-polarised, light settings) on 4 vCPUs (Intel Xeon), summing to 2.5 min.", "r²SCAN single point, 2 runs (12 atoms, 160 k-points, spin-polarised, light settings): 17 to 25 s each on 16 vCPUs (Intel Xeon).", "r²SCAN relaxation (6 atoms, 375 k-points, 5 steps): 18 s on 4 vCPUs (Intel Xeon).", "r²SCAN relaxation (6 atoms, 972 k-points, 5 steps): 11 s on 16 vCPUs (Intel Xeon).", "r²SCAN single point with band energies (6 atoms, 405 k-points, bands at 202 k-points): 17 s on 4 vCPUs (Intel Xeon).", "r²SCAN single point with density of states (6 atoms, 196 k-points, 1,568-point k-mesh for the density of states): 12 s on 4 vCPUs (Intel Xeon).", "r²SCAN+SOC single point with density of states (6 atoms, 196 k-points, 1,568-point k-mesh for the density of states): 14 s on 16 vCPUs (AMD EPYC).", "Together these used 32 vCPU-minutes."]}}